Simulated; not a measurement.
{"formula": "La2Rh5Ge4", "space_group": "Fmmm", "property": "orbital make-up of the electronic states", "method": {"name": "r²SCAN, with Löwdin's projections of the states", "program": "our DFT code", "known_error": "In our tests on 61 crystals, our DFT code and VASP agreed within 0.05 eV on a centre and 1 point on a share nine times in ten, but another choice of orbitals often changes a share by 10 to 60% of itself, and typically moves a centre by 0.1 eV, or by 0.3 for an early metal's d and 0.7 for a metal's p."}, "notes": ["Our DFT code projects the states on free atoms' orbitals, made orthogonal by Löwdin's method, and our own script averages over energy, so counts and shares are approximate.", "A shell's centre is the mean energy of the middle 80% of its filled states, over all its element's atoms, and its marks are the means around their 10% and 90% points. Its count includes its share of the bonds, so a formally empty shell has one too.", "Energies are from the Fermi level, and states are counted down to −12 eV, or −17 for La 5d, Ge 4s and Ge 4p. A shell may have gaps between its marks, so its centre is a mean and needn't be a level. Weight in a distant band can pull a mark far out, and the centre too.", "Densities of states are of both spins, and are converged to about 5%, except beside narrow peaks and in dips. Those at the Fermi level are averaged over about 0.1 eV, so beside a steep edge they take in its tail.", "The rest of the states lies in shells that aren't named, such as most elements' outer s, or in no orbital, as between the atoms. Most metals' empty p shells aren't projected on, so their neighbours' counts and shares take in part of that weight.", "The d shell of La is wide enough to take in part of the neighbours' states, so its weight in the filled states and at the Fermi level can be too high.", "The f shell of La is empty in the free atom, so its count is mixed in from other states, and its weight in the filled states and at the Fermi level depends much on the projection."], "values": {"filled_shells": {"La 5d": {"electrons_per_atom": 2.0, "centre_eV": -2.81, "lower_mark_eV": -7.6, "upper_mark_eV": -0.4}, "La 4f": {"electrons_per_atom": 0.2, "centre_eV": -2.05, "lower_mark_eV": -4.9, "upper_mark_eV": -0.3}, "Rh 4d": {"electrons_per_atom": 8.4, "centre_eV": -2.94, "lower_mark_eV": -5.1, "upper_mark_eV": -1.4}, "Ge 4s": {"electrons_per_atom": 1.4, "centre_eV": -9.5, "lower_mark_eV": -10.6, "upper_mark_eV": -5.1}, "Ge 4p": {"electrons_per_atom": 2.7, "centre_eV": -3.82, "lower_mark_eV": -5.8, "upper_mark_eV": -1.0}}, "states_at_the_fermi_level_per_eV_per_atom": 0.48, "mean_states_per_eV_per_atom_in_ranges_from_the_fermi_level": {"−1.5 to 0 eV": 0.5, "−0.3 to 0 eV": 0.44, "0 to 0.3 eV": 0.54, "0 to 1.5 eV": 0.64}, "shares_at_the_fermi_level_percent": {"Rh 4d": 35, "Ge 4p": 27, "La 5d": 23, "La 4f": 3, "Ge 4s": 3, "the rest": 8}, "states_at_the_fermi_level_per_eV_per_atom_of_its_element": {"La 5d": 0.62, "La 4f": 0.092, "Rh 4d": 0.37, "Ge 4s": 0.036, "Ge 4p": 0.36}}, "structure": {"cell": {"a": 5.722, "b": 9.895, "c": 14.484}, "sites": [["La", "8i", 0, 0, 0.3692], ["Rh", "4a", 0, 0, 0], ["Rh", "8e", 0.25, 0.25, 0], ["Rh", "8f", 0.25, 0.25, 0.25], ["Ge", "16m", 0, 0.1594, 0.129]], "relaxed_in": "r²SCAN", "starting_structure": "a calculated one from the Alexandria database"}, "ground_state": {"method": "r²SCAN", "program": "our DFT code", "energy_above_hull_meV_per_atom": 75, "magnetic_order": "none"}, "notes_on_the_results": {"notes": ["Within 1.5 eV of the Fermi level the density of states, per eV and atom and averaged over about 0.1 eV, is highest (1.15) at the lower end of that range. Within 1.5 eV of the Fermi level it is lowest (0.27) at −0.65 eV."]}, "run_times": {"this_property": ["Our DFT code, r²SCAN single point with density of states (11 atoms, 8×8×8 k-mesh, 14×14×14 k-mesh for the density of states): 86 s on 16 vCPUs (Intel Xeon)."]}}